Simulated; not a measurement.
{"material": "amorphous Al₃₆Na₃₁Si₁₇Zr₁₆ oxide", "family": "silicate glasses and oxynitrides", "design": {"base": "Al", "second": "Si", "second_percent": 17, "third": "Na", "third_percent": 31, "fourth": "Zr", "fourth_percent": 16, "nitrogen": 0}, "nominal_atomic_percent": {"Al": 15.29, "Na": 13.16, "O": 57.54, "Si": 7.22, "Zr": 6.79}, "method": "One cell of this glass, which learned potentials quenched from the melt and DFT then relaxed. One cell's values scatter about the glass's. Springs kept the hot anions from pairing. So fast a quench leaves more disorder than a real glass has, and the composition may really crystallise or unmix. VASP then calculated the cells in r²SCAN+rVV10 at one k-point, without spin. A cell counts as relaxed if no force is over 0.15 eV/Å. A learned potential proposes how the ions follow a strain or a field, and directions in which it slides are pinned. That can leave one cell's modulus a fifth too high. The moduli are Voigt's averages, an upper bound. Neighbours are counted within 1.32 times the cation's usual distance to its three nearest anions, and their means are over the cations. The mean bond length averages each kind of bond's median. The formation energy is from the elements' crystals and molecules, whose runs had their own cutoff and k-meshes, with no correction. The electrons' responses are plain r²SCAN's. The spectrum is of independent electrons on a finer mesh, with the empty bands raised by HSE06's shift. Tauc's line is fitted where α is 30,000 to 200,000 per cm, and no gap is given where it ends well below the cells' lowest transitions. The index is at 633 nm, from ε∞ in a finite field, with that spectrum's dispersion.", "check_against_measurements": {"summary": "Against measurements on dense films and bulk glasses of oxides and oxynitrides, this method's mean error, and its root-mean-square error in a change, were: density 1% low and 5% (45 cases); Young's modulus 18% low and 21% (29 cases); index 1% high and 3% (34 cases); dielectric constant κ 3% low and 37% (76 cases); Tauc gap 13% low and 23% (31 cases, and 1 with no value). Over amorphous materials of all sorts, they were 1% high and 2% for 50 bond lengths, and 1% high and 13% for 53 coordination numbers. No formation energy or thermal conductivity was compared.", "properties": {"density": {"bar": "met", "least_change_taken_as_resolved": "12%"}, "Young's modulus": {"bar": "missed, with an error in a change of 21% (23% among films), against a bar of 11% and 64% for predicting no change", "least_change_taken_as_resolved": "26%"}, "refractive index": {"bar": "missed, with an error in a change of 4.1% among films, against a bar of 3.5% and 19% for predicting no change", "least_change_taken_as_resolved": "7%"}, "dielectric constant κ": {"bar": "missed, with an error in a change of 37% (45% among films), against a bar of 15% and 90% for predicting no change", "least_change_taken_as_resolved": "57%"}, "Tauc gap": {"bar": "missed, with an error in a change of 23%, against a bar of 9% and 39% for predicting no change", "least_change_taken_as_resolved": "26%"}, "mean bond length": {"bar": "missed, with an error in a change of 2.7% among films, against a bar of 2% and 22% for predicting no change", "least_change_taken_as_resolved": "4%"}, "mean coordination number": {"bar": "missed, with an error in a change of 13% (15% among films), against a bar of 10% and 69% for predicting no change", "least_change_taken_as_resolved": "17%"}}}, "atoms_in_the_cell": {"Al": 15, "Na": 13, "O": 57, "Si": 7, "Zr": 7}, "density_g_per_cm3": 3.069, "youngs_modulus_gpa": 81.568, "mean_coordination": 4.571, "mean_bond_length_angstrom": 2.022, "formation_energy_ev_per_atom": -3.038, "static_dielectric_constant": 7.488, "refractive_index": 1.649, "tauc_gap_ev": 5.991, "bulk_modulus_gpa": 60.501, "shear_modulus_gpa": 31.98, "electronic_dielectric_constant": 2.665, "hse06_gap_between_levels_at_gamma_ev": 5.266, "failures": [], "structure_from_the_learned_potential": {"cubic_cell_side_angstrom": 11.002, "positions_angstrom": {"Al": [[6.834, 9.156, 10.45], [0.655, 6.55, 3.935], [1.442, 4.065, 5.518], [9.867, 10.815, 4.649], [9.799, 8.453, 5.135], [7.105, 4.244, 5.006], [5.492, 0.517, 6.283], [4.204, 4.852, 10.553], [8.442, 1.762, 6.055], [0.247, 8.53, 9.745], [1.595, 9.481, 5.356], [1.998, 10.839, 8.422], [0.977, 2.888, 1.621], [3.886, 0.27, 2.516], [4.108, 10.238, 10.805]], "Na": [[6.175, 6.329, 7.972], [6.027, 8.443, 2.205], [0.811, 10.954, 0.579], [2.406, 8.166, 1.368], [7.076, 1.105, 3.42], [9.766, 5.356, 6.589], [3.85, 8.793, 7.65], [7.586, 5.233, 1.288], [7.801, 3.861, 8.395], [3.871, 2.722, 7.473], [0.043, 2.793, 8.056], [9.832, 3.339, 3.522], [10.788, 5.18, 10.493]], "O": [[7.083, 7.721, 9.514], [4.756, 1.795, 2.148], [0.32, 5.014, 4.613], [5.355, 0.937, 7.993], [3.194, 4.232, 5.317], [0.543, 8.002, 5.038], [9.272, 1.398, 4.534], [0.451, 10.165, 9.02], [5.292, 0.597, 10.606], [9.382, 1.273, 7.482], [6.157, 3.148, 4.063], [4.452, 1.735, 5.595], [0.673, 10.838, 4.57], [8.199, 4.922, 3.763], [9.118, 6.795, 10.993], [0.48, 1.62, 2.722], [5.246, 8.976, 0.094], [7.266, 10.476, 9.219], [9.559, 3.542, 9.583], [9.691, 9.843, 6.18], [3.899, 3.047, 10.297], [8.158, 3.491, 6.175], [3.109, 10.45, 1.221], [1.186, 7.172, 9.201], [1.132, 2.369, 5.243], [7.604, 2.526, 1.354], [2.124, 1.635, 8.692], [2.928, 9.246, 4.286], [7.819, 7.22, 2.551], [7.112, 0.704, 5.819], [2.831, 1.126, 3.639], [4.347, 5.08, 3.168], [9.535, 9.406, 3.584], [7.048, 2.134, 9.754], [5.063, 7.796, 4.293], [8.828, 7.032, 5.159], [5.985, 5.367, 5.821], [2.083, 10.112, 6.86], [10.19, 6.725, 2.931], [3.16, 10.028, 9.407], [3.237, 5.708, 0.766], [3.239, 6.745, 6.643], [1.598, 2.042, 0.227], [2.153, 6.503, 3.031], [10.43, 3.537, 1.206], [1.081, 4.629, 7.122], [4.127, 5.562, 8.976], [1.752, 4.168, 9.601], [7.972, 9.374, 0.76], [5.109, 10.292, 3.34], [2.231, 3.839, 2.42], [4.961, 9.863, 5.978], [9.57, 8.462, 9.064], [8.605, 5.978, 8.386], [9.681, 0.591, 10.297], [5.764, 4.499, 0.267], [0.152, 8.712, 0.514]], "Si": [[2.324, 2.689, 9.948], [1.281, 1.282, 4.078], [4.527, 9.311, 4.525], [8.599, 7.138, 9.451], [2.98, 5.284, 2.298], [8.688, 6.438, 3.652], [6.267, 0.789, 9.282]], "Zr": [[9.181, 2.401, 10.993], [2.245, 5.812, 8.24], [4.237, 2.878, 4.026], [9.45, 10.66, 8.555], [4.319, 6.075, 5.088], [9.385, 8.3, 1.508], [5.815, 2.532, 0.548]]}}, "structure_relaxed_by_dft": {"cubic_cell_side_angstrom": 10.986, "positions_angstrom": {"Al": [[6.818, 9.137, 10.437], [0.657, 6.538, 3.923], [1.437, 4.06, 5.513], [9.851, 10.792, 4.645], [9.773, 8.432, 5.144], [7.095, 4.235, 4.993], [5.467, 0.523, 6.28], [4.208, 4.847, 10.52], [8.426, 1.759, 6.046], [0.246, 8.532, 9.741], [1.593, 9.454, 5.344], [1.994, 10.825, 8.404], [0.975, 2.885, 1.621], [3.874, 0.273, 2.513], [4.095, 10.217, 10.796]], "Na": [[6.174, 6.315, 7.965], [6.022, 8.44, 2.202], [0.828, 10.94, 0.588], [2.401, 8.144, 1.345], [7.068, 1.095, 3.416], [9.769, 5.342, 6.571], [3.844, 8.784, 7.637], [7.596, 5.234, 1.273], [7.811, 3.847, 8.37], [3.893, 2.76, 7.479], [0.048, 2.785, 8.035], [9.814, 3.328, 3.505], [10.774, 5.173, 10.488]], "O": [[7.076, 7.703, 9.505], [4.74, 1.797, 2.144], [0.32, 4.996, 4.588], [5.327, 0.936, 7.99], [3.182, 4.237, 5.305], [0.537, 7.981, 5.032], [9.254, 1.39, 4.525], [0.449, 10.16, 9.01], [5.281, 0.589, 10.606], [9.364, 1.275, 7.473], [6.154, 3.13, 4.053], [4.429, 1.744, 5.598], [0.671, 10.815, 4.568], [8.187, 4.902, 3.746], [9.113, 6.785, 10.984], [0.48, 1.616, 2.72], [5.229, 8.951, 0.097], [7.246, 10.454, 9.206], [9.561, 3.521, 9.568], [9.676, 9.827, 6.182], [3.9, 3.039, 10.281], [8.156, 3.489, 6.161], [3.093, 10.429, 1.224], [1.184, 7.17, 9.208], [1.116, 2.365, 5.249], [7.596, 2.523, 1.366], [2.126, 1.634, 8.67], [2.922, 9.232, 4.267], [7.8, 7.206, 2.543], [7.089, 0.711, 5.82], [2.828, 1.125, 3.645], [4.349, 5.074, 3.167], [9.515, 9.384, 3.585], [7.031, 2.133, 9.738], [5.069, 7.788, 4.276], [8.807, 7.01, 5.154], [5.974, 5.35, 5.815], [2.074, 10.087, 6.849], [10.176, 6.716, 2.925], [3.149, 10.01, 9.395], [3.245, 5.702, 0.753], [3.217, 6.758, 6.618], [1.588, 2.043, 0.223], [2.154, 6.496, 3.016], [10.414, 3.544, 1.215], [1.063, 4.634, 7.109], [4.126, 5.532, 8.929], [1.755, 4.168, 9.58], [7.952, 9.369, 0.765], [5.108, 10.292, 3.336], [2.24, 3.828, 2.409], [4.945, 9.853, 5.974], [9.558, 8.455, 9.058], [8.612, 5.966, 8.369], [9.667, 0.583, 10.298], [5.769, 4.501, 0.25], [0.154, 8.714, 0.526]], "Si": [[2.322, 2.686, 9.93], [1.275, 1.278, 4.081], [4.523, 9.302, 4.515], [8.595, 7.126, 9.442], [2.988, 5.277, 2.287], [8.673, 6.421, 3.641], [6.248, 0.785, 9.275]], "Zr": [[9.175, 2.393, 0.004], [2.234, 5.817, 8.223], [4.231, 2.874, 4.017], [9.429, 10.643, 8.546], [4.316, 6.077, 5.08], [9.372, 8.301, 1.519], [5.812, 2.538, 0.553]]}}, "run_times": ["melt and quench on the learned potential PET-MAD-S 1.6 (with VASP's single points, to correct its pressure), 6 runs (96 to 99 atoms): 3,165 to 7,351 s each on 4 vCPUs (AMD EPYC, Intel Xeon).", "r²SCAN+rVV10 relaxation in VASP, 6 runs (96 to 99 atoms): 525 to 1,505 s each on 16 vCPUs (AMD EPYC, Intel Xeon).", "r²SCAN response to a field in VASP, 4 runs (96 to 99 atoms): 1,007 to 1,757 s each on 16 vCPUs (AMD EPYC).", "r²SCAN+rVV10 force constants in VASP, 4 runs (96 to 99 atoms): 791 to 1,365 s each on 16 vCPUs (AMD EPYC).", "r²SCAN+rVV10 elastic constants in VASP, 6 runs (96 to 99 atoms): 1,275 to 2,756 s each on 16 vCPUs (AMD EPYC, Intel Xeon).", "HSE06 levels in VASP, 4 runs (96 to 99 atoms): 122 to 257 s each on 16 vCPUs (AMD EPYC, Intel Xeon).", "r²SCAN optical spectrum in VASP, 4 runs (96 to 99 atoms): 352 to 506 s each on 16 vCPUs (AMD EPYC, Intel Xeon)."]}